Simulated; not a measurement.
{"material": "monolayer ZrS₂ on Nb₂CS₂", "family": "contacts to monolayer semiconductors", "design": {"channel": "ZrS2", "contact": "Nb2CS2", "face": null}, "system": "monolayer ZrS₂ on Nb₂CS₂", "channel": "ZrS₂", "contact": "Nb₂CS₂", "contact_structure": "sulfur-ended MXene", "contact_face": "(0001)", "method": "One unstrained sheet on a slab of the contact, relaxed in r²SCAN+rVV10 by our DFT code, with 0.1 eV of Gaussian smearing, from a structure that the learned potential PET-MAD had chosen and relaxed. The free sheet's HSE06 band edges, with spin–orbit shifts from r²SCAN in VASP, are placed by the electrostatic potential at the sheet's innermost atoms. The values are the cells' weighted mean.", "check_against_measurements": {"summary": "Against published spectra of 18 monolayers on clean conductors (such as those of Bruix et al.), hole barriers were 0.20 eV off (root mean square, and 0.64 at worst), and the change from one channel to another 0.13 eV off, while three monolayer transistors' electron barriers (Xing et al. and Liu et al.) were 0.16 to 0.63 eV under the calculated ones. The change from one contact to another is much less sure: in those spectra it was 0.23 eV off, no better than predicting no change (0.20), and in devices, mostly of thicker flakes that were calculated as one sheet, it was 0.34 eV off against 0.42, a gain that rests on one laboratory's series, with only 5 of 14 large calculated changes measured at half their size or more. One more measured contact gave no result, as its relaxation didn't settle. A later comparison, with one spectrum each of MoSSe, WSSe, PtTe₂, phosphorene, arsenene and PbI₂ (such as that of Sakano et al.), was worse: their hole barriers were 0.38 eV off (0.73 for phosphorene), and a change of channel 0.41 eV, against 0.73 for predicting none. Beyond those, only the dichalcogenides of Mo and W, PtSe₂, InSe and GaSe were compared. The other properties, the metallic compounds and most of the other contacts weren't.", "properties": {"electron barrier": {"bar": "missed, with an error of 0.23 eV in a change of contact in spectra, against 0.20 for predicting no change, though it met the bar in devices and, over all the spectra, for a change of channel", "least_change_taken_as_resolved": "0.45 eV"}, "hole barrier": {"bar": "missed, with an error of 0.23 eV in a change of contact in spectra, against 0.20 for predicting no change, though it met the bar in devices and, over all the spectra, for a change of channel", "least_change_taken_as_resolved": "0.45 eV"}}, "failed": {"a barrier's change between two contacts, against spectra": "an error in a change of 0.23 eV, against a bar of 0.40 and 0.20 for predicting no change, though it beat that against devices"}}, "limits": "This is an ideal, clean and static contact to an undoped sheet, unlike a metal that is evaporated straight onto one. The free sheet's edges are moved rigidly, which leaves out the contact's screening of the gap and the mixing of their states. Barriers read from transistors can be far lower. Only pure Fe, Co and Ni have spin, and no charge density wave is looked for, though a contact's free top layer can relax into one. The sheet can shift one thin slab's work function by up to about 0.3 eV.", "definitions": "The electron barrier is the sheet's conduction edge less the Fermi level, and the hole barrier the Fermi level less its valence edge. The spacing is between the two facing planes of atoms. The work of separation parts the two without letting either relax.", "free_sheet": {"structure": "1T", "lattice_A": [3.678, 3.678], "ionisation_energy_eV": 7.059, "electron_affinity_eV": 5.073}, "values": {"electron_barrier_eV": 0.674, "hole_barrier_eV": 1.312, "work_function_of_slab_underside_eV": 5.749, "vacuum_level_change_on_adding_sheet_eV": -0.003, "rigid_work_of_separation_J_per_m2": 0.269, "spacing_between_outer_planes_A": 3.352}, "cells": [{"contact_thickness": "2 layers", "contact_strains": [-0.0107, -0.0107], "area_A2": 82.01, "weight": 1, "values": {"electron_barrier_eV": 0.674, "hole_barrier_eV": 1.312, "work_function_of_slab_underside_eV": 5.749, "vacuum_level_change_on_adding_sheet_eV": -0.003, "rigid_work_of_separation_J_per_m2": 0.269, "spacing_between_outer_planes_A": 3.352}, "largest_force_eV_per_A": 0.039, "structure_from_learned_potential": {"cell_A": [[-1.839, 9.556, 0.0], [-7.356, -6.371, 0.0], [0.0, 0.0, 34.852]], "symbols": ["Zr", "S", "S", "Zr", "S", "S", "Zr", "S", "S", "Zr", "S", "S", "Zr", "S", "S", "Zr", "S", "S", "Zr", "S", "S", "S", "S", "S", "S", "S", "S", "S", "S", "S", "Nb", "Nb", "Nb", "Nb", "Nb", "Nb", "Nb", "Nb", "Nb", "C", "C", "C", "C", "C", "C", "C", "C", "C", "Nb", "Nb", "Nb", "Nb", "Nb", "Nb", "Nb", "Nb", "Nb", "S", "S", "S", "S", "S", "S", "S", "S", "S", "S", "S", "S", "S", "S", "S", "S", "S", "S", "Nb", "Nb", "Nb", "Nb", "Nb", "Nb", "Nb", "Nb", "Nb", "C", "C", "C", "C", "C", "C", "C", "C", "C", "Nb", "Nb", "Nb", "Nb", "Nb", "Nb", "Nb", "Nb", "Nb", "S", "S", "S", "S", "S", "S", "S", "S", "S"], "positions_A": [[-7.929, 2.454, 26.415], [-7.928, 4.581, 27.851], [-6.091, 3.523, 24.965], [-9.77, 5.638, 26.417], [-9.766, 7.766, 27.852], [-7.928, 6.702, 24.971], [-6.091, 5.636, 26.415], [-6.092, 7.765, 27.852], [-4.246, 6.695, 24.98], [-7.929, 8.823, 26.415], [-7.925, 10.955, 27.846], [-6.091, 9.881, 24.967], [-2.412, 5.636, 26.42], [-2.41, 7.766, 27.852], [-0.568, 6.707, 24.978], [-4.253, 8.822, 26.421], [-4.257, 10.954, 27.848], [-2.42, 9.889, 24.98], [-6.091, 12.008, 26.404], [-6.09, 14.131, 27.848], [-4.244, 13.073, 24.967], [-1.235, 6.372, 21.631], [-3.685, 4.255, 21.641], [-0.614, 3.189, 21.641], [-6.132, 2.122, 21.64], [-3.061, 1.07, 21.64], [0.004, 0.002, 21.63], [-5.521, -1.057, 21.641], [-4.294, 7.445, 21.632], [-6.744, 5.314, 21.641], [-2.455, 7.788, 19.997], [-4.908, 5.665, 20.004], [-1.844, 4.598, 20.003], [-7.354, 3.54, 20.002], [-4.293, 2.479, 20.006], [-1.227, 1.418, 20.002], [-6.746, 0.353, 20.003], [-3.683, -0.702, 20.003], [-6.132, -2.83, 20.006], [-3.068, 6.02, 18.804], [-5.518, 3.896, 18.804], [-2.454, 2.835, 18.804], [-7.971, 1.773, 18.804], [-4.907, 0.712, 18.804], [-1.842, -0.349, 18.804], [-7.359, -1.413, 18.805], [-4.293, -2.474, 18.805], [-6.744, -4.598, 18.804], [-1.227, 6.372, 17.608], [-3.68, 4.249, 17.609], [-0.614, 3.188, 17.608], [-6.131, 2.126, 17.608], [-3.066, 1.065, 17.608], [-0.0, 0.003, 17.608], [-5.518, -1.06, 17.608], [-4.293, 7.436, 17.608], [-6.744, 5.312, 17.608], [-2.452, 7.786, 15.973], [-4.904, 5.663, 15.973], [-1.839, 4.601, 15.973], [-7.356, 3.539, 15.973], [-4.291, 2.478, 15.973], [-1.226, 1.416, 15.973], [-6.743, 0.354, 15.973], [-3.678, -0.708, 15.973], [-6.13, -2.831, 15.973], [-1.226, 6.371, 12.668], [-3.678, 4.247, 12.668], [-0.613, 3.185, 12.668], [-6.13, 2.124, 12.668], [-3.065, 1.062, 12.668], [0.0, 0.0, 12.668], [-5.517, -1.062, 12.668], [-4.291, 7.432, 12.668], [-6.743, 5.309, 12.668], [-2.452, 7.786, 11.032], [-4.904, 5.663, 11.032], [-1.839, 4.601, 11.032], [-7.356, 3.539, 11.032], [-4.291, 2.478, 11.032], [-1.226, 1.416, 11.032], [-6.743, 0.354, 11.032], [-3.678, -0.708, 11.032], [-6.13, -2.831, 11.032], [-3.065, 6.017, 9.832], [-5.517, 3.893, 9.832], [-2.452, 2.831, 9.832], [-7.969, 1.77, 9.832], [-4.904, 0.708, 9.832], [-1.839, -0.354, 9.832], [-7.356, -1.416, 9.832], [-4.291, -2.478, 9.832], [-6.743, -4.601, 9.832], [-1.226, 6.371, 8.637], [-3.678, 4.247, 8.637], [-0.613, 3.185, 8.637], [-6.13, 2.124, 8.637], [-3.065, 1.062, 8.637], [0.0, 0.0, 8.637], [-5.517, -1.062, 8.637], [-4.291, 7.432, 8.637], [-6.743, 5.309, 8.637], [-2.452, 7.786, 7.0], [-4.904, 5.663, 7.0], [-1.839, 4.601, 7.0], [-7.356, 3.539, 7.0], [-4.291, 2.478, 7.0], [-1.226, 1.416, 7.0], [-6.743, 0.354, 7.0], [-3.678, -0.708, 7.0], [-6.13, -2.831, 7.0]]}, "structure_after_dft": {"cell_A": [[-1.839, 9.556, 0.0], [-7.356, -6.371, 0.0], [0.0, 0.0, 34.852]], "symbols": ["Zr", "S", "S", "Zr", "S", "S", "Zr", "S", "S", "Zr", "S", "S", "Zr", "S", "S", "Zr", "S", "S", "Zr", "S", "S", "S", "S", "S", "S", "S", "S", "S", "S", "S", "Nb", "Nb", "Nb", "Nb", "Nb", "Nb", "Nb", "Nb", "Nb", "C", "C", "C", "C", "C", "C", "C", "C", "C", "Nb", "Nb", "Nb", "Nb", "Nb", "Nb", "Nb", "Nb", "Nb", "S", "S", "S", "S", "S", "S", "S", "S", "S", "S", "S", "S", "S", "S", "S", "S", "S", "S", "Nb", "Nb", "Nb", "Nb", "Nb", "Nb", "Nb", "Nb", "Nb", "C", "C", "C", "C", "C", "C", "C", "C", "C", "Nb", "Nb", "Nb", "Nb", "Nb", "Nb", "Nb", "Nb", "Nb", "S", "S", "S", "S", "S", "S", "S", "S", "S"], "positions_A": [[-7.926, 2.456, 26.387], [-7.926, 4.582, 27.822], [-6.093, 3.52, 24.931], [-9.766, 5.64, 26.379], [-9.765, 7.762, 27.822], [-7.928, 6.703, 24.933], [-6.088, 5.641, 26.378], [-6.091, 7.764, 27.822], [-4.246, 6.698, 24.945], [-7.928, 8.826, 26.379], [-7.921, 10.952, 27.818], [-6.089, 9.882, 24.931], [-2.411, 5.638, 26.385], [-2.41, 7.764, 27.825], [-0.568, 6.708, 24.946], [-4.251, 8.827, 26.387], [-4.255, 10.954, 27.818], [-2.416, 9.888, 24.947], [-6.089, 12.011, 26.362], [-6.089, 14.129, 27.817], [-4.245, 13.076, 24.93], [-1.231, 6.369, 21.579], [-3.681, 4.251, 21.59], [-0.611, 3.185, 21.59], [-6.131, 2.119, 21.589], [-3.06, 1.065, 21.589], [0.006, -0.002, 21.578], [-5.518, -1.061, 21.59], [-4.291, 7.44, 21.578], [-6.742, 5.311, 21.59], [-2.452, 7.787, 19.943], [-4.904, 5.665, 19.948], [-1.84, 4.599, 19.948], [-7.352, 3.54, 19.947], [-4.291, 2.478, 19.951], [-1.224, 1.416, 19.947], [-6.744, 0.353, 19.947], [-3.679, -0.704, 19.947], [-6.129, -2.831, 19.948], [-3.065, 6.017, 18.749], [-5.516, 3.894, 18.751], [-2.452, 2.831, 18.751], [-7.968, 1.77, 18.749], [-4.904, 0.71, 18.751], [-1.839, -0.353, 18.749], [-7.357, -1.416, 18.75], [-4.291, -2.476, 18.75], [-6.742, -4.601, 18.75], [-1.226, 6.37, 17.549], [-3.679, 4.247, 17.551], [-0.612, 3.186, 17.551], [-6.129, 2.124, 17.551], [-3.065, 1.064, 17.551], [0.002, 0.001, 17.549], [-5.517, -1.061, 17.551], [-4.292, 7.434, 17.549], [-6.743, 5.31, 17.551], [-2.452, 7.786, 15.908], [-4.904, 5.663, 15.908], [-1.839, 4.601, 15.908], [-7.356, 3.539, 15.908], [-4.291, 2.478, 15.908], [-1.226, 1.416, 15.908], [-6.743, 0.354, 15.908], [-3.678, -0.708, 15.908], [-6.13, -2.831, 15.908], [-1.226, 6.371, 12.756], [-3.678, 4.247, 12.756], [-0.613, 3.185, 12.756], [-6.13, 2.124, 12.756], [-3.065, 1.062, 12.756], [0.0, 0.0, 12.756], [-5.517, -1.062, 12.756], [-4.291, 7.432, 12.756], [-6.743, 5.309, 12.756], [-2.452, 7.786, 11.112], [-4.904, 5.663, 11.112], [-1.839, 4.601, 11.112], [-7.356, 3.539, 11.112], [-4.291, 2.478, 11.112], [-1.226, 1.416, 11.112], [-6.743, 0.354, 11.112], [-3.678, -0.708, 11.112], [-6.13, -2.831, 11.112], [-3.065, 6.017, 9.912], [-5.517, 3.893, 9.912], [-2.452, 2.831, 9.912], [-7.969, 1.77, 9.912], [-4.904, 0.708, 9.912], [-1.839, -0.354, 9.912], [-7.356, -1.416, 9.912], [-4.291, -2.478, 9.912], [-6.743, -4.601, 9.912], [-1.226, 6.371, 8.716], [-3.678, 4.247, 8.716], [-0.613, 3.185, 8.716], [-6.13, 2.124, 8.716], [-3.065, 1.062, 8.716], [0.0, 0.0, 8.716], [-5.517, -1.062, 8.716], [-4.291, 7.432, 8.716], [-6.743, 5.309, 8.716], [-2.452, 7.786, 7.074], [-4.904, 5.663, 7.074], [-1.839, 4.601, 7.074], [-7.356, 3.539, 7.074], [-4.291, 2.478, 7.074], [-1.226, 1.416, 7.074], [-6.743, 0.354, 7.074], [-3.678, -0.708, 7.074], [-6.13, -2.831, 7.074]]}}], "run_times": ["starting structure from the learned potential PET-MAD (111 atoms): 32 s on 16 vCPUs (AMD EPYC).", "r²SCAN+rVV10 relaxation in our DFT code (111 atoms): 134 s on 60 vCPUs (AMD EPYC).", "r²SCAN+rVV10 single point in our DFT code (111 atoms): 132 s on 60 vCPUs (AMD EPYC).", "r²SCAN+rVV10 single points on the whole and its two parts in our DFT code (111 atoms): 74 s on 60 vCPUs (AMD EPYC)."]}